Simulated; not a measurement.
{"material": "amorphous SiO₂/largely crystalline HfO₂ with an oxide layer of 75% Ta and 25% Sr", "family": "dipole layers between amorphous silica and largely crystalline hafnia", "design": {"dopant": "Ta", "codopant": "Sr", "share": 25}, "added_cations_1e14_per_cm2": {"Sr": 1.81, "Ta": 5.44}, "method": "Learned potentials made this structure. NEP89 quenched the two films, and PET-MAD relaxed them, and then, with every mass set to 25 u, melted the middle of the stack at 5000 K, held it at 3200 K for 4.5 ps, cooled it to 1400 K in 9 ps and then to 100 K, and relaxed it. r²SCAN at 500 eV (PAW, Γ point, dipole correction) then relaxed it for up to 12 steps, towards 0.12 eV/Å. Atoms tagged 0 stayed where the potentials put them, and those tagged 2 moved as one body. The undoped stacks' and crystalline oxides' values were calculated beforehand in the DFT code, with the same PAW files. A threshold shift is the vacuum step of a blank, which is the same stack with a layer of HfO₂, less this stack's.", "check_against_measurements": "This method missed its check: for six elements, differences between mean shifts were 0.32 V off, where 0.25 was allowed and predicting no change gives 0.44. That supports a large change's direction, and not its size. The other quantities are unchecked. Measured with Sr alone, in other stacks: the most negative of five caps of unknown dose (Kirsch et al., Applied Physics Letters, 2008), whose shifts were 0.25 to 0.6 V in size (Sivasubramani et al., VLSI Symposium 2007).", "limits": "There is no silicon channel, gate metal or fixed charge, and the layer was put at the interface by hand. The potentials have no explicit long-range electrostatics. PET-MAD's energies favour large dipoles more than r²SCAN's do, so it probably exaggerates differences between layers. The slab's free faces can set its gap. The melt's height is fixed by an assumed volume for each oxide, which the added thickness mostly repeats.", "note": "This is one small glass. Its step scatters from glass to glass by 0.6 to 1.2 V, depending on the layer, so only the mean of many is a prediction. A state's shares are as the DFT code divides it among the atoms, and another division would give other shares.", "zero_of_the_shifts": "The blank only adds HfO₂ to HfO₂, which should shift nothing, yet its vacuum step lies 0.26 ± 0.05 V from that of the stack with no layer, for an unknown cause. So the zero of these shifts is unsure by about that much, and those from the blank were mostly more negative than the measured ones.", "threshold_shift_of_all_cells_V": {"mean": -0.465, "standard_error": 0.065, "cells": 127, "mean_from_the_stack_with_no_layer": -0.205}, "r2SCAN": {"vacuum_step_hafnia_less_silica_eV": -0.788, "slab_gap_eV": 3.742, "highest_filled_state_shares": {"Si": 0.0, "O": 0.95, "Hf": 0.05, "Ta": 0.0, "Sr": 0.0}, "lowest_empty_state_shares": {"Si": 0.0, "O": 0.33, "Hf": 0.08, "Ta": 0.58, "Sr": 0.0}, "threshold_shift_V": -0.752, "largest_force_left_eV_per_angstrom": 0.226, "dopants": {"Sr": {"effective_coordination_number": 5.22, "oxygen_bond_angstrom": 2.538, "share_of_its_oxygens_on_Si": 0.73, "share_of_its_oxygens_on_Hf": 0.36}, "Ta": {"effective_coordination_number": 4.5, "oxygen_bond_angstrom": 1.906, "share_of_its_oxygens_on_Si": 0.12, "share_of_its_oxygens_on_Hf": 0.68}}, "Si_O_Si_bridges": 44, "oxygens_on_one_Si": 8, "O_O_bonds": 0}, "structure_from_the_learned_potentials": {"cell_angstrom": [10.5, 10.5, 30.0], "elements": "Si O Si O O O O Si Si Si O Si Si O O O O O Si O O O Si Si O O Si O O Si Si O Si O O O O O Si O O Si O O O O O Si Si O O O O Si Si O O O O O O Si Si O O O O Si O Si O O O Hf Hf O Hf Hf O Hf Hf O O O O O O O O O Hf Hf Hf O O O O O O O Hf Hf Hf Hf O O O O Hf O O O Hf O O Hf O O O O O Hf O O O O O Hf O O O O Hf O Hf Hf Hf Hf O O O O O Hf O O O O O Ta Sr O Ta Ta O O O Ta O O O O O O O Ta Ta O Sr", "tags": "1111100100001101100111010101011000010011100001010010110000011100101110112221112112112111112221111212111212121111121222121121221211121111121112211111111111111111111111111", "positions_angstrom": [[6.384, 6.554, 9.78], [8.742, 7.828, 12.15], [0.982, 3.671, 10.725], [3.812, 1.414, 12.479], [7.099, 0.762, 9.562], [4.228, 0.771, 6.11], [3.615, 0.023, 8.465], [0.616, 6.477, 10.167], [8.544, 1.323, 6.226], [1.654, 8.799, 6.731], [7.317, 7.693, 6.208], [6.32, 3.353, 6.262], [8.005, 6.331, 12.354], [7.265, 3.209, 10.388], [10.498, 6.438, 8.652], [7.211, 6.008, 11.007], [8.417, 1.197, 15.402], [3.289, 8.769, 6.561], [4.272, 9.977, 7.08], [6.205, 8.158, 10.019], [0.098, 2.292, 10.97], [10.158, 10.259, 12.419], [1.027, 1.058, 5.942], [6.356, 2.224, 9.401], [3.034, 5.487, 8.127], [4.843, 2.058, 10.082], [7.544, 6.204, 6.85], [0.334, 7.931, 10.862], [8.376, 9.32, 8.091], [3.835, 1.02, 10.876], [7.709, 3.373, 12.027], [3.107, 3.1, 7.236], [0.102, 6.146, 7.072], [7.594, 2.522, 5.678], [7.888, 10.376, 5.81], [8.655, 2.093, 12.492], [9.104, 5.886, 6.543], [1.35, 9.315, 8.272], [1.41, 1.988, 14.965], [9.361, 10.023, 10.201], [0.067, 5.105, 10.862], [2.081, 4.222, 7.772], [1.308, 1.248, 7.547], [0.946, 4.78, 6.764], [2.177, 1.953, 5.164], [2.047, 3.817, 11.882], [8.712, 1.345, 7.871], [4.726, 8.545, 10.539], [7.343, 9.203, 6.811], [6.665, 4.953, 6.27], [6.42, 3.511, 12.907], [1.139, 9.95, 5.683], [4.529, 10.057, 10.919], [3.484, 6.359, 9.387], [8.544, 0.18, 8.995], [5.803, 9.532, 7.202], [6.145, 2.661, 7.741], [0.892, 7.412, 6.422], [7.179, 6.339, 8.429], [8.145, 3.95, 15.857], [1.434, 3.674, 9.155], [10.144, 1.44, 12.315], [2.012, 0.276, 8.659], [4.918, 3.121, 5.426], [2.22, 6.291, 10.374], [10.025, 1.533, 5.582], [2.29, 0.87, 10.197], [9.728, 8.992, 11.44], [4.942, 5.764, 9.83], [3.613, 2.255, 5.936], [3.759, 7.971, 9.345], [4.497, 7.641, 11.901], [1.97, 9.597, 22.988], [8.976, 7.926, 24.118], [0.237, 5.489, 22.51], [0.425, 8.997, 20.571], [9.013, 2.536, 21.952], [9.095, 2.561, 16.934], [8.986, 4.5, 23.015], [4.2, 3.353, 16.659], [5.451, 7.91, 20.393], [7.227, 6.681, 24.246], [0.332, 0.186, 17.605], [7.162, 0.994, 21.721], [5.475, 1.533, 23.692], [5.815, 10.254, 14.435], [6.772, 6.597, 16.612], [5.408, 4.5, 15.353], [10.448, 6.117, 20.506], [3.978, 9.368, 16.536], [3.718, 0.198, 23.525], [7.219, 0.197, 23.536], [5.474, 7.934, 24.111], [0.916, 8.092, 16.342], [3.748, 3.598, 21.512], [6.822, 9.362, 16.807], [2.1, 4.435, 19.427], [3.729, 9.12, 24.828], [9.245, 6.32, 15.29], [8.977, 1.53, 23.708], [0.095, 0.771, 19.521], [4.017, 0.607, 14.34], [3.815, 0.764, 19.526], [3.737, 5.492, 22.508], [3.84, 6.242, 20.545], [1.976, 1.534, 23.69], [5.464, 10.024, 19.317], [1.966, 7.027, 22.311], [6.746, 4.104, 19.439], [3.878, 1.115, 21.683], [0.046, 2.585, 18.434], [3.836, 8.901, 20.982], [2.017, 2.569, 21.871], [5.487, 4.506, 23.005], [6.83, 5.874, 20.436], [0.216, 0.196, 23.535], [5.468, 7.026, 22.306], [3.727, 6.679, 24.249], [2.516, 9.78, 18.93], [0.222, 9.116, 24.836], [7.051, 6.412, 13.648], [7.26, 0.406, 19.714], [7.216, 9.118, 24.836], [1.958, 1.587, 20.104], [1.986, 4.504, 23.006], [0.227, 6.675, 24.255], [7.26, 3.598, 21.451], [7.242, 5.49, 22.508], [0.21, 3.62, 21.298], [8.489, 4.105, 18.53], [2.882, 2.778, 14.874], [5.476, 9.598, 22.976], [1.893, 9.695, 17.013], [8.839, 1.833, 20.069], [0.073, 4.438, 19.226], [9.17, 8.033, 20.293], [5.45, 2.588, 21.971], [1.973, 7.929, 24.116], [3.718, 1.877, 17.901], [8.975, 9.933, 19.39], [0.141, 1.119, 21.759], [8.98, 7.022, 22.31], [8.97, 9.593, 22.99], [2.172, 8.072, 20.433], [2.061, 0.551, 15.424], [7.263, 8.704, 20.641], [9.116, 7.395, 18.364], [2.5, 6.296, 13.649], [5.757, 2.228, 19.915], [5.4, 8.129, 16.762], [4.151, 4.01, 12.945], [0.31, 2.812, 15.776], [7.056, 5.362, 15.278], [3.31, 5.595, 18.657], [2.187, 7.122, 18.659], [7.384, 1.411, 17.714], [5.254, 1.788, 15.679], [6.787, 0.598, 15.93], [4.829, 7.336, 15.074], [3.038, 4.98, 16.892], [8.68, 4.782, 12.514], [0.699, 1.875, 13.485], [4.916, 7.339, 18.411], [0.306, 5.316, 17.427], [3.082, 9.357, 13.752], [10.069, 6.89, 16.842], [3.706, 7.646, 13.618], [5.068, 4.437, 18.337], [0.463, 4.801, 13.794]]}, "structure_after_r2SCAN": {"cell_angstrom": [10.5, 10.5, 30.0], "elements": "Si O Si O O O O Si Si Si O Si Si O O O O O Si O O O Si Si O O Si O O Si Si O Si O O O O O Si O O Si O O O O O Si Si O O O O Si Si O O O O O O Si Si O O O O Si O Si O O O Hf Hf O Hf Hf O Hf Hf O O O O O O O O O Hf Hf Hf O O O O O O O Hf Hf Hf Hf O O O O Hf O O O Hf O O Hf O O O O O Hf O O O O O Hf O O O O Hf O Hf Hf Hf Hf O O O O O Hf O O O O O Ta Sr O Ta Ta O O O Ta O O O O O O O Ta Ta O Sr", "tags": "1111100100001101100111010101011000010011100001010010110000011100101110112221112112112111112221111212111212121111121222121121221211121111121112211111111111111111111111111", "positions_angstrom": [[6.368, 6.558, 9.766], [8.622, 7.962, 12.146], [0.835, 3.65, 10.649], [3.668, 1.349, 12.478], [7.129, 0.824, 9.603], [4.228, 0.771, 6.11], [3.615, 0.023, 8.465], [0.56, 6.472, 10.185], [8.544, 1.323, 6.226], [1.654, 8.799, 6.731], [7.317, 7.693, 6.208], [6.32, 3.353, 6.262], [7.888, 6.485, 12.296], [7.057, 3.311, 10.455], [10.498, 6.438, 8.652], [7.389, 6.036, 10.843], [7.913, 1.269, 15.194], [3.289, 8.769, 6.561], [4.272, 9.977, 7.08], [6.146, 8.143, 10.071], [-0.122, 2.3, 10.832], [9.917, 10.348, 12.396], [1.027, 1.058, 5.942], [6.297, 2.242, 9.423], [3.034, 5.487, 8.127], [4.783, 2.034, 10.101], [7.544, 6.204, 6.85], [0.253, 7.922, 10.896], [8.376, 9.32, 8.091], [3.758, 0.983, 10.885], [7.588, 3.575, 12.04], [3.107, 3.1, 7.236], [0.102, 6.146, 7.072], [7.594, 2.522, 5.678], [7.888, 10.376, 5.81], [8.452, 2.238, 12.445], [9.104, 5.886, 6.543], [1.35, 9.315, 8.272], [0.976, 2.067, 14.865], [9.429, 10.026, 10.133], [-0.035, 5.089, 10.81], [2.081, 4.222, 7.772], [1.308, 1.248, 7.547], [0.946, 4.78, 6.764], [2.177, 1.953, 5.164], [1.923, 3.727, 11.772], [8.712, 1.345, 7.871], [4.636, 8.527, 10.501], [7.343, 9.203, 6.811], [6.665, 4.953, 6.27], [6.364, 3.874, 13.028], [1.139, 9.95, 5.683], [4.491, 10.045, 10.886], [3.46, 6.356, 9.391], [8.544, 0.18, 8.995], [5.803, 9.532, 7.202], [6.145, 2.661, 7.741], [0.892, 7.412, 6.422], [7.179, 6.339, 8.429], [7.676, 4.094, 15.588], [1.369, 3.658, 9.106], [9.904, 1.514, 12.206], [2.012, 0.276, 8.659], [4.918, 3.121, 5.426], [2.172, 6.301, 10.354], [10.025, 1.533, 5.582], [2.228, 0.849, 10.192], [9.662, 9.033, 11.428], [4.928, 5.763, 9.854], [3.613, 2.255, 5.936], [3.745, 7.956, 9.244], [4.212, 7.616, 11.784], [1.333, 9.897, 22.639], [8.339, 8.226, 23.769], [-0.4, 5.789, 22.161], [-0.169, 9.258, 20.222], [8.378, 2.833, 21.603], [8.541, 2.698, 16.678], [8.348, 4.8, 22.666], [3.636, 3.583, 16.342], [4.842, 8.227, 20.046], [6.59, 6.981, 23.897], [-0.16, 0.325, 17.37], [6.517, 1.315, 21.392], [4.837, 1.834, 23.343], [5.332, 10.007, 14.484], [6.23, 6.779, 16.032], [4.899, 4.605, 15.046], [9.826, 6.41, 20.147], [3.406, 9.527, 16.148], [3.08, 0.498, 23.176], [6.581, 0.498, 23.188], [4.836, 8.234, 23.763], [0.13, 8.29, 15.993], [3.108, 3.918, 21.154], [6.332, 9.523, 16.791], [1.46, 4.842, 19.005], [3.092, 9.42, 24.479], [8.627, 6.454, 14.846], [8.34, 1.83, 23.359], [-0.488, 1.01, 19.232], [3.541, 0.393, 14.356], [3.226, 1.109, 19.229], [3.1, 5.793, 22.159], [3.166, 6.573, 20.142], [1.338, 1.834, 23.341], [4.823, 10.305, 19.097], [1.328, 7.327, 21.962], [6.117, 4.409, 19.115], [3.241, 1.443, 21.359], [-0.556, 2.836, 18.162], [3.223, 9.138, 20.748], [1.384, 2.871, 21.536], [4.85, 4.806, 22.656], [6.185, 6.182, 20.091], [-0.421, 0.496, 23.186], [4.83, 7.326, 21.957], [3.089, 6.979, 23.9], [1.998, 10.047, 18.705], [-0.415, 9.416, 24.488], [6.598, 6.597, 13.252], [6.659, 0.631, 19.436], [6.579, 9.419, 24.488], [1.356, 1.905, 19.763], [1.349, 4.804, 22.658], [-0.41, 6.975, 23.906], [6.628, 3.906, 21.104], [6.604, 5.79, 22.159], [-0.421, 3.926, 20.938], [7.869, 4.377, 18.245], [2.32, 3.018, 14.785], [4.838, 9.899, 22.627], [1.338, 9.683, 16.851], [8.214, 2.077, 19.745], [-0.565, 4.735, 18.874], [8.561, 8.3, 19.945], [4.812, 2.9, 21.642], [1.336, 8.229, 23.768], [3.148, 2.139, 17.57], [8.376, 10.19, 19.066], [-0.47, 1.428, 21.42], [8.342, 7.323, 21.961], [8.333, 9.893, 22.642], [1.605, 8.347, 20.073], [1.605, 0.64, 15.326], [6.658, 9.006, 20.338], [8.41, 7.612, 18.046], [1.781, 6.45, 13.291], [5.111, 2.535, 19.585], [4.962, 8.272, 16.341], [3.953, 3.809, 12.795], [-0.223, 2.839, 15.582], [6.587, 5.373, 14.763], [2.712, 5.938, 18.219], [1.674, 7.572, 18.13], [6.791, 1.624, 17.464], [4.76, 1.846, 15.394], [6.297, 0.698, 15.786], [4.07, 7.354, 14.828], [2.452, 5.221, 16.493], [8.56, 4.937, 12.565], [0.45, 1.966, 13.338], [4.411, 7.6, 17.996], [-0.364, 5.592, 17.036], [2.498, 9.413, 13.397], [9.282, 7.117, 16.458], [3.085, 7.679, 13.309], [4.436, 4.757, 18.017], [0.17, 4.852, 13.948]]}, "run_times": ["melt and quench of 2 cells with the learned potential PET-MAD, 64 runs (169 atoms): 2,132 to 3,980 s each on 4 vCPUs (AMD EPYC, Intel Xeon).", "r²SCAN relaxation, 128 runs (169 atoms): 130 to 752 s each on 16 vCPUs (AMD EPYC, Intel Xeon).", "HSE06 single point, 4 runs (169 atoms): 419 to 652 s each on 16 vCPUs (AMD EPYC)."]}